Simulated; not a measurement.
{"material": "amorphous SiO₂/largely crystalline HfO₂ with an oxide layer of 75% Ta and 25% Al", "family": "dipole layers between amorphous silica and largely crystalline hafnia", "design": {"dopant": "Al", "codopant": "Ta", "share": 75}, "added_cations_1e14_per_cm2": {"Al": 1.81, "Ta": 5.44}, "method": "Learned potentials made this structure. NEP89 quenched the two films, and PET-MAD relaxed them, and then, with every mass set to 25 u, melted the middle of the stack at 5000 K, held it at 3200 K for 4.5 ps, cooled it to 1400 K in 9 ps and then to 100 K, and relaxed it. r²SCAN at 500 eV (PAW, Γ point, dipole correction) then relaxed it for up to 12 steps, towards 0.12 eV/Å. Atoms tagged 0 stayed where the potentials put them, and those tagged 2 moved as one body. The undoped stacks' and crystalline oxides' values were calculated beforehand in the DFT code, with the same PAW files. A threshold shift is the vacuum step of a blank, which is the same stack with a layer of HfO₂, less this stack's.", "check_against_measurements": "This method missed its check: for six elements, differences between mean shifts were 0.32 V off, where 0.25 was allowed and predicting no change gives 0.44. That supports a large change's direction, and not its size. The other quantities are unchecked. Measured with Al alone, in other stacks: +40 mV for each 10¹⁴/cm² (Suarez-Segovia et al., IEEE Electron Device Letters), and +0.12 V for 0.56 nm of its oxide (Zheng et al., IEEE Transactions on Electron Devices, 2022).", "limits": "There is no silicon channel, gate metal or fixed charge, and the layer was put at the interface by hand. The potentials have no explicit long-range electrostatics. PET-MAD's energies favour large dipoles more than r²SCAN's do, so it probably exaggerates differences between layers. The slab's free faces can set its gap. The melt's height is fixed by an assumed volume for each oxide, which the added thickness mostly repeats.", "note": "This is one small glass. Its step scatters from glass to glass by 0.6 to 1.2 V, depending on the layer, so only the mean of many is a prediction. A state's shares are as the DFT code divides it among the atoms, and another division would give other shares.", "zero_of_the_shifts": "The blank only adds HfO₂ to HfO₂, which should shift nothing, yet its vacuum step lies 0.26 ± 0.05 V from that of the stack with no layer, for an unknown cause. So the zero of these shifts is unsure by about that much, and those from the blank were mostly more negative than the measured ones.", "threshold_shift_of_all_cells_V": {"mean": 0.017, "standard_error": 0.079, "cells": 126, "mean_from_the_stack_with_no_layer": 0.278}, "r2SCAN": {"vacuum_step_hafnia_less_silica_eV": -3.078, "slab_gap_eV": 0.471, "highest_filled_state_shares": {"O": 0.94, "Si": 0.06, "Hf": 0.0, "Ta": 0.0, "Al": 0.0}, "lowest_empty_state_shares": {"O": 0.38, "Si": 0.0, "Hf": 0.05, "Ta": 0.56, "Al": 0.0}, "threshold_shift_V": 1.079, "largest_force_left_eV_per_angstrom": 0.053, "dopants": {"Al": {"effective_coordination_number": 3.92, "oxygen_bond_angstrom": 1.765, "share_of_its_oxygens_on_Si": 0.12, "share_of_its_oxygens_on_Hf": 0.75}, "Ta": {"effective_coordination_number": 4.59, "oxygen_bond_angstrom": 1.899, "share_of_its_oxygens_on_Si": 0.17, "share_of_its_oxygens_on_Hf": 0.57}}, "Si_O_Si_bridges": 44, "oxygens_on_one_Si": 8, "O_O_bonds": 0}, "HSE06_on_that_structure": {"vacuum_step_hafnia_less_silica_eV": -3.232, "slab_gap_eV": 1.554}, "structure_from_the_learned_potentials": {"cell_angstrom": [10.5, 10.5, 29.0], "elements": "O O O O Si O O Si O O O Si O O Si O O Si O O O O O O O O O O Si O Si O Si O O Si O Si O O O O Si O Si O O Si O O Si Si Si O O Si O O O O O Si Si O Si Si O Si Si Si O O O O O O O O O O O Hf Hf O Hf Hf O O O O O O O O O O O O O Hf O Hf O Hf O O O Hf O O O O Hf O O O O O Hf O Hf O Hf Hf Hf Hf Hf Hf Hf Hf O O O Hf Hf O O Hf O O O Hf O Hf O Ta Al Ta O O O O Ta O O Al O O O O Ta O Ta O O O Ta O O O", "tags": "10111101010011110011001101001001100010001001010101010111000000010100100111211111222121211122212122222212121112221111221211211111212212222222111211111111111111111111111111", "positions_angstrom": [[1.357, 1.826, 9.792], [8.316, 8.392, 5.18], [4.198, 5.91, 12.277], [1.027, 0.117, 11.718], [1.284, 1.717, 11.428], [8.787, 4.707, 12.319], [6.318, 6.711, 5.001], [2.882, 0.778, 13.645], [1.421, 1.264, 5.255], [6.802, 1.368, 9.499], [6.534, 1.057, 5.68], [5.37, 5.598, 5.693], [4.599, 10.005, 10.014], [4.201, 5.37, 9.538], [8.968, 9.745, 10.671], [0.131, 2.739, 11.914], [9.181, 1.003, 5.322], [1.27, 0.757, 8.552], [9.261, 0.715, 10.046], [8.018, 2.374, 11.583], [0.269, 9.429, 5.456], [5.67, 9.144, 5.488], [7.695, 7.082, 11.948], [3.485, 7.674, 8.592], [2.613, 5.385, 7.296], [6.476, 5.222, 10.835], [7.86, 4.992, 7.858], [8.038, 2.604, 7.038], [4.985, 5.91, 10.872], [3.978, 0.631, 5.456], [2.709, 4.539, 5.912], [9.037, 5.923, 10.002], [3.968, 8.531, 9.887], [3.137, 3.019, 6.209], [5.168, 0.045, 7.754], [8.206, 8.943, 8.08], [1.333, 9.776, 9.2], [0.126, 0.5, 5.839], [1.202, 4.577, 5.32], [2.591, 0.856, 7.625], [2.552, 1.868, 12.456], [9.595, 8.329, 7.502], [6.825, 8.054, 5.763], [5.017, 7.594, 10.728], [2.78, 1.459, 6.124], [4.325, 2.129, 9.409], [8.992, 4.563, 5.518], [7.995, 5.659, 11.259], [10.44, 6.802, 5.528], [4.035, 1.511, 14.564], [10.389, 5.257, 6.0], [1.217, 9.342, 10.746], [3.793, 6.082, 8.137], [10.228, 8.706, 10.904], [9.022, 3.366, 9.394], [8.212, 2.035, 10.002], [3.939, 5.173, 5.024], [8.042, 10.459, 7.515], [7.034, 8.044, 7.392], [0.086, 0.824, 7.451], [4.993, 6.322, 7.094], [9.786, 8.22, 5.886], [7.77, 4.099, 6.508], [8.013, 8.928, 9.659], [9.235, 4.966, 8.727], [5.21, 0.861, 9.185], [6.305, 4.276, 5.85], [5.329, 0.082, 6.13], [9.147, 3.102, 12.493], [7.97, 1.132, 6.403], [10.423, 5.112, 7.635], [2.615, 8.479, 10.959], [4.342, 5.632, 18.476], [9.995, 3.724, 20.364], [5.848, 7.115, 23.944], [7.148, 7.01, 19.685], [4.715, 3.499, 20.01], [7.629, 1.858, 18.321], [4.764, 0.137, 20.361], [4.499, 8.705, 18.534], [8.61, 1.864, 22.182], [1.89, 8.861, 23.571], [4.476, 0.112, 22.471], [10.145, 1.92, 18.61], [9.724, 3.614, 22.471], [5.998, 5.261, 19.811], [5.888, 5.359, 21.988], [9.714, 5.416, 18.435], [7.281, 0.069, 20.061], [6.39, 7.193, 16.569], [8.29, 7.11, 23.997], [3.038, 0.112, 23.995], [3.361, 5.362, 22.183], [7.228, 3.561, 20.235], [0.597, 7.114, 23.943], [2.599, 1.945, 18.568], [5.848, 3.611, 23.946], [0.64, 8.86, 21.986], [3.038, 3.611, 23.999], [1.89, 5.361, 23.571], [8.289, 0.111, 23.995], [7.142, 8.861, 23.572], [1.996, 10.44, 19.972], [1.89, 1.86, 23.571], [1.581, 4.799, 17.63], [0.638, 5.362, 21.984], [9.892, 10.457, 20.331], [0.678, 8.868, 19.857], [4.768, 7.098, 20.448], [3.361, 1.863, 22.182], [8.612, 8.861, 22.182], [8.61, 5.363, 22.181], [7.955, 6.911, 17.745], [9.299, 3.507, 16.603], [7.213, 5.003, 18.143], [10.094, 7.178, 20.359], [8.289, 3.613, 23.998], [5.888, 1.854, 21.989], [3.701, 7.796, 12.962], [0.638, 1.853, 21.987], [8.647, 3.538, 18.805], [9.522, 0.69, 16.283], [7.141, 1.86, 23.573], [6.201, 8.839, 19.848], [3.36, 3.821, 18.374], [0.708, 5.47, 19.868], [3.551, 0.089, 18.66], [1.083, 1.98, 19.927], [4.475, 3.613, 22.475], [6.155, 1.779, 19.845], [3.038, 7.111, 23.996], [5.889, 8.86, 21.988], [9.373, 7.714, 13.662], [9.726, 0.113, 22.47], [7.141, 5.362, 23.573], [3.361, 8.862, 22.181], [0.598, 3.614, 23.94], [4.476, 7.114, 22.472], [5.848, 0.113, 23.944], [0.597, 0.112, 23.943], [9.516, 6.582, 16.263], [8.821, 0.174, 18.576], [2.001, 7.202, 19.374], [9.726, 7.112, 22.469], [3.968, 7.667, 14.989], [0.763, 10.251, 16.178], [8.653, 2.11, 15.566], [5.599, 8.486, 15.453], [5.762, 8.267, 13.42], [1.996, 3.886, 20.022], [2.353, 10.281, 17.08], [9.102, 2.646, 14.016], [10.496, 4.957, 16.601], [3.396, 9.82, 13.22], [7.466, 9.082, 14.956], [3.727, 7.18, 19.04], [6.883, 2.012, 15.631], [4.306, 3.244, 16.696], [5.131, 10.15, 16.145], [0.737, 5.254, 14.89], [5.144, 1.656, 16.083], [1.707, 7.322, 13.198], [7.678, 8.504, 13.17], [8.159, 9.938, 12.085], [1.522, 0.594, 14.656], [0.84, 8.49, 15.584], [0.403, 7.103, 14.424], [7.718, 8.929, 18.221], [10.48, 9.448, 18.015], [5.123, 1.274, 18.094]]}, "structure_after_r2SCAN": {"cell_angstrom": [10.5, 10.5, 29.0], "elements": "O O O O Si O O Si O O O Si O O Si O O Si O O O O O O O O O O Si O Si O Si O O Si O Si O O O O Si O Si O O Si O O Si Si Si O O Si O O O O O Si Si O Si Si O Si Si Si O O O O O O O O O O O Hf Hf O Hf Hf O O O O O O O O O O O O O Hf O Hf O Hf O O O Hf O O O O Hf O O O O O Hf O Hf O Hf Hf Hf Hf Hf Hf Hf Hf O O O Hf Hf O O Hf O O O Hf O Hf O Ta Al Ta O O O O Ta O O Al O O O O Ta O Ta O O O Ta O O O", "tags": "10111101010011110011001101001001100010001001010101010111000000010100100111211111222121211122212122222212121112221111221211211111212212222222111211111111111111111111111111", "positions_angstrom": [[1.368, 1.828, 9.79], [8.316, 8.392, 5.18], [4.275, 5.913, 12.307], [1.138, 0.133, 11.737], [1.387, 1.733, 11.418], [8.849, 4.682, 12.305], [6.318, 6.711, 5.001], [3.042, 0.835, 13.632], [1.421, 1.264, 5.255], [6.847, 1.354, 9.503], [6.534, 1.057, 5.68], [5.37, 5.598, 5.693], [4.685, 9.975, 10.015], [4.222, 5.379, 9.545], [9.029, 9.752, 10.649], [0.236, 2.748, 11.932], [9.181, 1.003, 5.322], [1.27, 0.757, 8.552], [9.316, 0.718, 10.035], [8.104, 2.332, 11.608], [0.269, 9.429, 5.456], [5.67, 9.144, 5.488], [7.776, 7.05, 12.0], [3.5, 7.668, 8.61], [2.613, 5.385, 7.296], [6.522, 5.228, 10.848], [7.86, 4.992, 7.858], [8.038, 2.604, 7.038], [5.02, 5.892, 10.872], [3.978, 0.631, 5.456], [2.709, 4.539, 5.912], [9.061, 5.935, 10.0], [4.021, 8.537, 9.877], [3.137, 3.019, 6.209], [5.168, 0.045, 7.754], [8.206, 8.943, 8.08], [1.368, 9.78, 9.205], [0.126, 0.5, 5.839], [1.202, 4.577, 5.32], [2.591, 0.856, 7.625], [2.656, 1.903, 12.456], [9.595, 8.329, 7.502], [6.825, 8.054, 5.763], [5.046, 7.584, 10.755], [2.78, 1.459, 6.124], [4.305, 2.105, 9.492], [8.992, 4.563, 5.518], [8.046, 5.637, 11.26], [10.44, 6.802, 5.528], [4.208, 1.562, 14.559], [10.389, 5.257, 6.0], [1.284, 9.361, 10.749], [3.793, 6.082, 8.137], [10.295, 8.733, 10.922], [9.026, 3.381, 9.417], [8.233, 2.025, 10.001], [3.939, 5.173, 5.024], [8.042, 10.459, 7.515], [7.034, 8.044, 7.392], [0.086, 0.824, 7.451], [4.993, 6.322, 7.094], [9.786, 8.22, 5.886], [7.77, 4.099, 6.508], [8.062, 8.916, 9.67], [9.235, 4.966, 8.727], [5.205, 0.902, 9.192], [6.305, 4.276, 5.85], [5.329, 0.082, 6.13], [9.239, 3.087, 12.477], [7.97, 1.132, 6.403], [10.423, 5.112, 7.635], [2.682, 8.5, 10.971], [4.559, 5.68, 18.532], [10.223, 3.776, 20.404], [6.099, 7.17, 23.984], [7.361, 7.066, 19.7], [4.945, 3.545, 20.036], [7.85, 1.914, 18.374], [4.99, 0.198, 20.394], [4.713, 8.757, 18.571], [8.861, 1.919, 22.221], [2.141, 8.916, 23.61], [4.728, 0.167, 22.511], [10.378, 1.977, 18.644], [9.975, 3.669, 22.511], [6.222, 5.315, 19.839], [6.14, 5.414, 22.028], [9.929, 5.461, 18.48], [7.51, 0.126, 20.105], [6.494, 7.227, 16.649], [8.541, 7.165, 24.036], [3.289, 0.166, 24.034], [3.612, 5.417, 22.222], [7.452, 3.62, 20.279], [0.848, 7.169, 23.982], [2.832, 1.998, 18.637], [6.099, 3.666, 23.986], [0.891, 8.915, 22.025], [3.289, 3.666, 24.038], [2.141, 5.416, 23.61], [8.54, 0.166, 24.034], [7.393, 8.916, 23.611], [2.228, 10.475, 20.01], [2.142, 1.914, 23.61], [1.776, 4.843, 17.698], [0.89, 5.417, 22.024], [10.126, 10.519, 20.375], [0.904, 8.92, 19.888], [4.994, 7.158, 20.484], [3.612, 1.918, 22.222], [8.863, 8.916, 22.221], [8.861, 5.418, 22.22], [8.111, 6.978, 17.73], [9.486, 3.55, 16.62], [7.422, 5.053, 18.18], [10.335, 7.226, 20.407], [8.54, 3.668, 24.038], [6.139, 1.908, 22.028], [3.859, 7.839, 12.921], [0.889, 1.908, 22.026], [8.862, 3.596, 18.85], [9.704, 0.749, 16.32], [7.392, 1.915, 23.612], [6.425, 8.904, 19.87], [3.567, 3.88, 18.406], [0.939, 5.519, 19.886], [3.765, 0.141, 18.68], [1.305, 2.025, 19.964], [4.726, 3.668, 22.514], [6.369, 1.831, 19.862], [3.289, 7.166, 24.036], [6.14, 8.914, 22.028], [9.55, 7.708, 13.632], [9.978, 0.168, 22.509], [7.392, 5.416, 23.612], [3.612, 8.917, 22.221], [0.849, 3.668, 23.98], [4.727, 7.168, 22.511], [6.099, 0.168, 23.984], [0.848, 0.167, 23.982], [9.681, 6.616, 16.31], [9.039, 0.222, 18.615], [2.229, 7.262, 19.411], [9.978, 7.167, 22.509], [4.128, 7.692, 14.975], [0.95, 10.313, 16.19], [8.834, 2.16, 15.587], [5.748, 8.508, 15.46], [5.898, 8.335, 13.424], [2.225, 3.938, 20.081], [2.532, 10.34, 17.124], [9.224, 2.667, 14.021], [10.683, 5.0, 16.643], [3.534, 9.865, 13.232], [7.64, 8.995, 14.995], [3.952, 7.234, 19.075], [7.069, 2.049, 15.676], [4.487, 3.264, 16.738], [5.302, 10.188, 16.147], [0.929, 5.308, 14.948], [5.321, 1.696, 16.077], [1.862, 7.38, 13.214], [7.827, 8.495, 13.165], [8.266, 9.942, 12.098], [1.707, 0.658, 14.689], [0.986, 8.553, 15.594], [0.57, 7.144, 14.433], [7.908, 8.99, 18.253], [10.678, 9.493, 18.063], [5.344, 1.302, 18.108]]}, "run_times": ["melt and quench of 2 cells with the learned potential PET-MAD, 64 runs (170 atoms): 2,696 to 5,265 s each on 4 vCPUs (AMD EPYC, Intel Xeon).", "r²SCAN relaxation, 128 runs (170 atoms): 122 to 1,030 s each on 16 vCPUs (AMD EPYC, Intel Xeon).", "HSE06 single point, 4 runs (170 atoms): 577 to 1,175 s each on 16 vCPUs (Intel Xeon)."]}